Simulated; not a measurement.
{"formula": "RuRh", "space_group": "P-6m2", "property": "optical response and colour of a metal", "method": {"name": "r²SCAN", "program": "dft", "known_error": "In our tests on 21 metals, its reflectance near 633 nm missed the measured one by 4 percentage points in the median, but by 19 to 28 in copper, TiN and AuAl₂, and in an earlier test by 38 in VN."}, "notes": ["The spectrum is that of independent particles, without local fields or spin–orbit coupling. The free electrons' damping isn't calculated, but taken as 0.1 eV. The transitions between bands are smeared by 0.1 eV, and their lifetimes, which would smooth peaks and dips, are left out.", "A reflectance is a flat surface's at normal incidence, and the colour is that of its mirror reflection in daylight. They and ε are means over polarisations. The film is free-standing and has that mean ε, and the sunlight is AM1.5G. The sphere is far smaller than the wavelength, and a value for a range is a mean over photon energy. The dip is the lowest clear local minimum from 390 to 750 nm, and its place is only rough.", "The lowest plasmon is taken as the first energy at which ε₁ rises through zero with an ε₂ under 2, or under 5 if that zero is sharp. The strongest peak of energy loss can lie far higher. Over 8 eV ε₁ often grazes zero, so the plasmon can be many eV wide, and another zero could have counted. Its energy hasn't been tested against measurement."], "values": {"unscreened_plasma_energy_of_free_electrons_eV": 7.71, "least_unscreened_plasma_energy_over_polarisations_eV": 7.17, "polarisation_of_plasmon_and_onset": "across c", "lowest_plasmon_eV": 10.08, "interband_onset_eV": null, "reflectance_percent": {"450 nm": 72, "550 nm": 73, "633 nm": 75, "650 nm": 74}, "permittivity_at_633_nm": {"ε1": -19, "ε2": 50}, "dip_in_reflectance": {"wavelength_nm": 440, "reflectance_percent": 71}, "interband_ε2": {"0.5 eV": 120, "0.75 eV": 131, "1 eV": 72, "1.25 eV": 58, "1.5 eV": 55, "2 eV": 48, "3 eV": 30, "5 eV": 6.1}, "plasmonic_quality_−ε1/ε2_at_633_nm": 0.37, "colour_CIELAB": {"L*": 89, "a*": 0, "b*": 1, "C*": 1}, "sunlight_absorbed_by_an_opaque_piece_percent": 23, "daylight_through_a_10_nm_film_percent": 7, "width_of_hyperbolic_range_eV": 0.0, "absorption_of_a_small_sphere_in_water_um2_per_um3": {"400 to 700 nm": 6.0, "700 to 1350 nm": 2.1}, "mean_interband_ε2_from_800_to_2500_nm": 87}, "structure": {"cell": {"a": 2.702, "c": 4.3}, "sites": [["Ru", "1a", 0, 0, 0], ["Rh", "1d", "1/3", "2/3", 0.5]], "relaxed_in": "r²SCAN", "starting_structure": "a calculated one from the Materials Project"}, "ground_state": {"method": "r²SCAN", "program": "dft", "energy_above_hull_meV_per_atom": 40, "magnetic_order": "none"}, "notes_on_the_results": {"notes": ["The free electrons' plasma energy is 7.71 eV (8.0 across c and 7.2 along c). The plasmon is given for light polarised across c, where the crystal conducts best. With the transitions between bands, the lowest plasmon lies at 10.08 eV, where that polarisation's ε₁ rises through zero and ε₂, with the free electrons' part, is 1.0.", "For light polarised across c, the ε₂ of the transitions between bands is already over 1 at 0.3 eV, the lowest energy that is looked at, so no onset is given. A clear window, in which it stays under 1 just above the plasmon, is looked for only where the plasmon lies under 5 eV.", "At 633 nm, depending on the polarisation, it reflects 72% across c and 79% along c, a contrast of 7 points.", "The absorption of a small sphere of it in water has no strong, clear peak between 0.5 and 5 eV, but rises to 40 μm² per μm³ by 5 eV. The sphere's plasmon needs ε₁ near −3.5 and a small ε₂.", "The remaining notes are on the crystal's structure and ground state.", "The crystal lies 40 meV per atom above another structure of this formula, one from Alexandria in space group P-3m1."]}, "run_times": {"this_property": ["r²SCAN single point with independent-particle optics (2 atoms, 2,560 k-points, 38 bands, k·p interpolation between the k-points): 35 s on 4 vCPUs (AMD EPYC)."]}}